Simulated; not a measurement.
{"formula": "LiNpHfS4", "space_group": "Imma", "property": "electric field gradients and quadrupole couplings", "method": {"name": "r²SCAN", "program": "dft", "known_error": "In our tests on 74 crystals, none a known magnet or with a U, 83 quadrupole couplings lay typically 10% from the measured ones, but small ones can be far off, and in four salts with nearly degenerate d orbitals Fe's Mössbauer splittings were mostly 1.6 to 3 times too large."}, "notes": ["The gradients are for atoms at rest. Vzz is the tensor's principal value of largest size. A coupling is the size of eQVzz/h, for the isotope's tabulated quadrupole moment Q (Stone, IAEA, INDC(NDS)-0833, 2021). A site's number counts its element's sites in the structure's order.", "Spin–orbit coupling is left out, which can move the gradients at and beside Np and Hf. In our tests it moved some heavy elements' by next to nothing, and Bi's in Bi₂Se₃ by over half.", "The gradients are those of the magnetic state, whose order, uneven filling of the orbitals or slight distortion can give a site a gradient or an asymmetry that the structure's symmetry forbids. Where it makes a site's atoms differ, the largest is given. An NQR line leaves out the hyperfine field of that order, which would split it.", "The remaining notes are on the crystal's structure and ground state.", "A partly filled 5f shell has several states in r²SCAN, and a calculation can end in one that is up to 0.1 eV per atom above the lowest, with another gap and another ranking of the magnetic orders.", "The ground state's moments on neptunium are the spins alone, without the orbital moments that spin–orbit coupling brings. The real moments on neptunium, and their order, may be quite different, or they may vanish.", "r²SCAN puts the filled 5f levels of neptunium too high and the empty ones too low, which can close a gap, and then makes its magnetic order unreliable.", "r²SCAN can give a metal moments that are too large, or that the real one lacks, and can choose the wrong order."], "caution": "Some of these results are doubtful; see the notes after them.", "structure": {"cell": {"a": 7.489, "b": 8.093, "c": 11.068}, "sites": [["Li", "4e", 0, 0.25, 0.6222], ["Np", "4a", 0, 0, 0], ["Hf", "4c", 0.25, 0.25, 0.25], ["S", "8h", 0, 0.0305, 0.2519], ["S", "8i", 0.2509, 0.25, 0.0206]], "relaxed_in": "r²SCAN", "starting_structure": "a calculated one from the Alexandria database"}, "values": {"sites": {"Li": {"Vzz_1e21_V_per_m2": 0.02}, "Np": {"Vzz_1e21_V_per_m2": null}, "Hf": {"Vzz_1e21_V_per_m2": -9.08, "asymmetry": 0.18, "isotope": "177Hf", "quadrupole_coupling_size_MHz": 740, "highest_NQR_line_MHz": 158}, "S1": {"Vzz_1e21_V_per_m2": -2.81, "asymmetry": 0.01, "isotope": "33S", "quadrupole_coupling_size_MHz": 4.71, "highest_NQR_line_MHz": 2.35}, "S2": {"Vzz_1e21_V_per_m2": 2.22, "asymmetry": 0.04, "isotope": "33S", "quadrupole_coupling_size_MHz": 3.72, "highest_NQR_line_MHz": 1.86}}}, "ground_state": {"method": "r²SCAN", "program": "dft", "energy_above_hull_meV_per_atom": 35, "magnetic_order": "ferromagnetic", "kind_of_order_is_decided_in_this_method": false}, "notes_on_the_results": {"notes": ["In 10²¹ V/m², Vzz comes out as −21.7 (asymmetry 0.54) at Np. That isn't given as a value, since the f shell may be partly filled, and this calculation can't be relied on for which of its orbitals are filled.", "At Hf, S1 and S2, a coarser mesh of k-points may change the gradient by up to a quarter, or by 0.04 × 10²¹ V/m² where it is small.", "At Li the asymmetry comes out as 0.08, with Vzz along b, and 7Li's coupling and highest NQR line as 0.017 and 0.008 MHz. Only Vzz is given as a value, and it shows only that the gradient is near zero, since in a metal so small a one may be mostly the k-mesh's noise.", "The remaining notes are on the crystal's structure and ground state.", "The magnetic order is undecided, since the lowest states are too close to rank with confidence.", "The ground state's bands, in r²SCAN, touch or overlap only slightly, and that functional can close a real gap.", "Spin–orbit coupling takes the ground state's density of states at the Fermi level from 0.04 to 0.07 per eV per atom."]}, "run_times": {"this_property": ["r²SCAN single point with electric field gradients, 2 runs (14 atoms, spin-polarised): 46 s (288 k-points) and 2.0 min (576 k-points) on 16 vCPUs (Intel Xeon)."]}}